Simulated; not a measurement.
{"formula": "Y12Co5Sb", "space_group": "Immm", "property": "relaxed structure and formation energy", "method": {"name": "r²SCAN", "program": "dft", "known_error": "On magnetic metals in our tests, it missed measured formation enthalpies by 0.08 eV per atom and volumes by 2% on average. Its competing phases and elements may have used any of our builds. Put on one zero, their energies agreed within 0.13 meV per atom in nine of ten, but about one magnetic run in fifty ended in another state."}, "notes": ["A learned potential took the relaxation's first steps, and DFT finished it. No distortion of lower symmetry was looked for, except any that an order of spins or orbitals brings, so the crystal may be unstable against one.", "The values with spin–orbit coupling rest on a further run, with no atom moved and the spins started along c. All the others leave it out.", "The hull is built from a list of measured and predicted phases of these elements, in the same method. Most of those were relaxed by a learned potential and then loosely by DFT, which in a few left the potential's cell as it was.", "In our tests the cohesive energies of 22 transition metals missed by 0.4 eV per atom on average, and a compound carries its elements' errors in proportion.", "The states at the Fermi level are averaged over about 0.1 eV.", "A label such as Y1 counts that element's sites, in the structure's order.", "The formation energy is relative to hcp Y (ferromagnetic in r²SCAN, unlike the real metal; the moments lower that metal by about 40 meV per Y atom), ferromagnetic fcc Co (lower in r²SCAN than its usual form) and rhombohedral Sb.", "Our list of phases has no other structure of this formula, so none was compared.", "r²SCAN puts the magnetic metals Cr, Fe and Co too low in energy beside many of their compounds, so one that has been made can seem unstable, most of all where that element is among its competing phases. In our tests, the formation energies of CoSb, Co₂P, Zr₂Co, HfCo₂, FeGe, FeSi and Cr₃Si lay about 0.1 to 0.2 eV per atom above measured ones, but those of Pt's alloys with Cr or Fe (CrPt₃, FePt, FePt₃ and Fe₃Pt) lay about as far below.", "r²SCAN can give a metal moments that are too large, or that the real one lacks, and can choose the wrong order."], "caution": "Some of these results are doubtful; see the notes after them.", "values": {"formation_energy_eV_per_atom": -0.235, "energy_above_hull_meV_per_atom": 0, "cohesive_energy_eV_per_atom": 4.44, "band_gap_eV": 0.0, "states_at_fermi_level_per_eV_per_atom": 0.54, "unenhanced_sommerfeld_coefficient_mJ_per_K2_per_mol_of_atoms": 1.26, "density_g_per_cm3": 5.5, "volume_Å3_per_atom": 24.88, "magnetic_order": "antiferromagnetic", "kind_of_order_is_decided_in_this_method": false, "net_moment_μB_per_formula_unit": 0.0, "formation_energy_with_spin_orbit_eV_per_atom": -0.235, "band_gap_with_spin_orbit_eV": 0.0, "states_at_fermi_level_with_spin_orbit_per_eV_per_atom": 0.54, "dimensions_of_bonding": 3, "is_polar": false, "nearest_neighbours_Å": {"Co–Co": 2.16, "Y–Co": 2.73, "Y–Sb": 3.43}, "neighbours": {"Y1": "3 Co (1 at 2.73, 1 at 2.82 and 1 at 3.40 Å, the nearest two 82° apart), 9 Y at 3.43 to 3.79 Å and 1 Sb at 3.44 Å", "Y2": "3 Co (1 at 2.73 and 2 at 2.84 Å), 1 Sb at 3.43 Å and 10 Y at 3.43 to 3.71 Å", "Y3": "4 Co (2 at 2.87, 1 at 3.23 and 1 at 3.32 Å, the nearest two 44° apart), 9 Y at 3.43 to 3.69 Å and 1 Sb at 3.64 Å", "Co1": "8 Y (4 at 2.82 and 4 at 3.23 Å)", "Co2 and Co3": "1 Co at 2.16 to 2.25 Å and 8 Y (6 at 2.73 to 2.87 and 2 at 3.32 to 3.40 Å)", "Sb": "12 Y (4 at 3.43, 4 at 3.44 and 4 at 3.64 Å) [icosahedron]"}, "lowest_mixture_of_other_formulas": [{"formula": "YCo", "space_group": "R-3m", "share_of_atoms": 0.5, "formation_energy_eV_per_atom": -0.116, "structure_is_from": "the Materials Project"}, {"formula": "Y", "share_of_atoms": 0.278}, {"formula": "Y5CoSb2", "space_group": "Pnma", "share_of_atoms": 0.222, "formation_energy_eV_per_atom": -0.781, "structure_is_by_analogy": true}], "energy_above_that_mixture_meV_per_atom": -3}, "structure": {"cell": {"a": 9.442, "b": 9.561, "c": 9.92}, "sites": [["Y", "8l", 0, 0.198, 0.2104], ["Y", "8m", 0.3052, 0, 0.3131], ["Y", "8n", 0.2878, 0.1821, 0], ["Co", "2a", 0, 0, 0], ["Co", "4g", 0, 0.3822, 0], ["Co", "4j", 0.5, 0, 0.109], ["Sb", "2c", 0.5, 0.5, 0]], "relaxed_in": "r²SCAN", "before_relaxation": {"source": "a calculated one from the Alexandria database", "space_group": "Immm", "cell": {"a": 9.449, "b": 9.49, "c": 9.895}, "sites": [["Y", "8l", 0, 0.1942, 0.2077], ["Y", "8m", 0.3064, 0, 0.3123], ["Y", "8n", 0.2896, 0.1846, 0], ["Co", "2a", 0, 0, 0], ["Co", "4g", 0, 0.3793, 0], ["Co", "4j", 0.5, 0, 0.1109], ["Sb", "2c", 0.5, 0.5, 0]]}}, "notes_on_the_results": {"notes": ["The relaxed crystal is itself among the listed phases, one from Alexandria.", "The magnetic order is undecided, since the lowest states are too close to rank with confidence."]}, "run_times": {"relaxation_and_ground_state": ["The learned potential PET-OMat, first guess at the structure, which DFT may not use (18 atoms): 7 s on 4 vCPUs (AMD EPYC).", "r²SCAN single point, 2 runs (18 atoms): 18 s (72 k-points, light settings) and 32 s (3×3×3 k-mesh, spin-polarised) on 4 vCPUs (AMD EPYC).", "r²SCAN single point, 26 runs (spin-polarised): from 13 s (18 atoms, 72 k-points, light settings) to 4.0 min (72 atoms, 24 k-points, light settings) on 16 vCPUs (AMD EPYC), summing to 17 min.", "r²SCAN relaxation, 3 runs (spin-polarised): from 46 s (18 atoms, 96 k-points, 5 steps) to 60 s (36 atoms, 54 k-points, 4 steps) on 16 vCPUs (AMD EPYC), summing to 2.6 min.", "r²SCAN single point, 4 runs (36 atoms, 48 k-points, spin-polarised, light settings): 1.8 to 2.1 min each on 16 vCPUs (AMD EPYC), summing to 7.7 min.", "r²SCAN single point with band energies (36 atoms, 96 k-points, bands at 84 k-points, spin-polarised): 2.3 min on 16 vCPUs (AMD EPYC).", "r²SCAN single point with density of states (36 atoms, 3×3×3 k-mesh, 6×6×6 k-mesh for the density of states, spin-polarised): 64 s on 16 vCPUs (AMD EPYC).", "r²SCAN+SOC single point with density of states (36 atoms, 3×3×3 k-mesh, 6×6×6 k-mesh for the density of states): 6.5 min on 16 vCPUs (AMD EPYC).", "Together these used 10 vCPU-hours."]}}